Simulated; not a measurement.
{"formula": "KLi2AsSe4", "space_group": "I-42m", "property": "point defect", "of": {"defect": "N on Se's site"}, "method": {"name": "r²SCAN+rVV10 supercell at one k-point, searched from several starting structures in PBEsol, corrected for its size, and set against HSE06's band edges", "program": "VASP 6.6.1, with our DFT code for the band edges and the permittivity, and pydefect 0.10.1 for the correction", "known_error": "Twenty-four acceptors' levels were 0.26 eV from measured ones on average, and mostly too deep; formation energies were 0.5 eV off for Schottky and Frenkel pairs, nearly all in halides, and a like calculation of neutral oxygen vacancies was 0.8 eV off."}, "notes": ["Charges from +3 to −1 were calculated, in a supercell of 48 atoms whose images lie 10.9 Å apart. There, at one mean-value k-point, away from Γ, VASP relaxed 14 defect structures with PBEsol, and then, with r²SCAN+rVV10, the best at each charge that the defect held. A relaxation stops, often at its first step in the second functional, once it is predicted to gain under 4 meV more in the first or 8 meV in the second, and that gain is counted. One that runs out of steps may have up to 50 meV left. The size correction (after Kumagai and Oba) uses a static permittivity of 7.4 to 8.5 by axis.", "Only the nearest neighbours are listed, so longer bonds may be left out.", "The remaining notes are on the crystal's structure and ground state.", "The gap in r²SCAN+rVV10 is typically 20 to 30% too narrow, by our tests."], "caution": "Some of these results are doubtful; see the notes after them.", "structure": {"cell": {"a": 6.912, "c": 8.443}, "sites": [["K", "2a", 0, 0, 0], ["Li", "4d", 0, 0.5, 0.25], ["As", "2b", 0, 0, 0.5], ["Se", "8i", 0.1954, 0.1954, 0.343]], "relaxed_in": "r²SCAN+rVV10", "starting_structure": "a calculated one from the Alexandria database"}, "values": {"stable_charges": null, "transition_levels": null, "formation_energy_with_fermi_level_at_valence_band_top_eV": null, "formation_energy_with_fermi_level_in_mid_gap_eV": null}, "ground_state": {"method": "r²SCAN+rVV10", "program": "our DFT code", "energy_above_hull_meV_per_atom": 0, "magnetic_order": "none"}, "notes_on_the_results": {"notes": ["The band edges are HSE06's, by our DFT code, 1.8 eV apart. Aligned by the mean electrostatic potential, HSE06's valence-band top lies 0.33 eV below r²SCAN+rVV10's, and its conduction-band bottom 0.31 eV above r²SCAN+rVV10's, whose gap is 1.16 eV with the supercell's settings. Unless it is said below, a deep level stays put while those edges move, so its depth changes by that edge's shift.", "The defect's levels aren't settled, since at a charge of +3 and +1 the whole cell rearranged. Started from the same rearrangement, the perfect supercell gains nothing that matters in PBEsol, so the rearrangement is the defect's own, and reaches too far for this cell.", "The study goes on without counting those runs of the defect, so none of the numbers below is settled. That leaves no calculated state at a charge of +3, though one there may be stable. It may lie far lower, so any formation energy below may be far too high, and any charge beyond those that were calculated is a guess. As the Fermi level rises through the gap, the defect's charge goes from 0 to −1. (0/−1) lies 0.84 eV above the valence-band top and 0.95 eV below the conduction-band bottom. A missing state could only deepen the acceptor level.", "At a charge of −1, it has 1 As at 1.72 Å, 2 Li at 2.00 Å and 1 K at 3.10 Å, where Se had 1 As at 2.32 Å, 2 Li at 2.62 Å and 1 K at 3.26 Å, and 2 Li atoms have moved 0.7 Å towards the defect's site. At a charge of 0, with one unpaired electron and 72% of the atoms' spin on one N, it has 1 As at 1.78 Å and 2 Li at 2.06 Å, where Se had 1 As at 2.32 Å, 2 Li at 2.62 Å and 1 K at 3.26 Å (of which 1 K is now 3.46 Å away), and lies 0.4 Å off the site, and 2 Li atoms have moved 0.7 Å towards the defect's site.", "Formation energy, not settled: 3.63 eV with the Fermi level in mid-gap (3.68 eV at the valence-band top and 2.73 eV at the conduction-band bottom), under the conditions of growth that favour the defect most, with chemical potentials, counted from the elements at 0 K, of −1.03 eV for N and −0.09 eV for Se, in equilibrium with N₂ gas at 1000 K and 1 bar, solid Li₂Se from the Materials Project, solid K₃AsSe₄ from the Materials Project and solid K₂LiAs₃Se₆ (structure by analogy).", "At a charge of 0 the defect can capture an electron from the conduction-band bottom, which frees 0.95 eV. Its luminescence isn't settled, since its levels aren't, so these numbers are only for information. The atoms then move, by 3.7 amu^½ Å in mass-weighted distance, and give 0.60 eV to phonons, so the emission peaks at 0.35 eV. Of that relaxation, 0.13 eV is the correction for the cell's size, mostly for the ions' polarisation beyond it. The motion and its forces are only those within the cell. By the forces that set off that motion, the phonons' mean energy is 36 meV, and so the Huang–Rhys factor is 17. That makes the band 0.35 eV wide at half its height in the cold, and 0.45 eV at 300 K. The two states' parabolas cross 0.05 eV up, which is the classical barrier to capture without light. Any error in HSE06's gap passes into these energies.", "At a charge of +3 and +1 at least one starting structure didn't settle, or rearranged the whole cell, and is left out.", "These further numbers aren't settled. States at a charge of +3 and +1 aren't counted, since the whole cell rearranged. If they are counted, then by r²SCAN+rVV10's own states, at +3, +1, 0 and −1, (+1/0) lies 0.24 eV above the valence-band top, and the uncounted state at a charge of +3 misses being stable by 1.53 eV. A carrier in a wide orbital is counted from its band edge there, and moves with it from r²SCAN to HSE06. The energy of so spread a hole depends on the cell. At its one k-point, the perfect crystal's highest filled level lies 0.15 eV below the valence-band top."]}, "run_times": {"this_property": ["Our DFT code, r²SCAN single point, 2 runs (8 atoms): 10 s (75 k-points) and 16 s (192 k-points) on 4 vCPUs (Intel Xeon).", "Our DFT code, r²SCAN single point with band energies, 3 runs (8 atoms): from 10 s (75 k-points, bands at 10 k-points) to 20 s (75 k-points, bands at 59 k-points) on 4 vCPUs (Intel Xeon), summing to 47 s.", "Our DFT code, HSE06 single point with band energies (8 atoms, 5×5×5 k-mesh, bands at 1 k-point): 72 s on 16 vCPUs (Intel Xeon).", "Our DFT code, r²SCAN DFPT Γ-point phonons, permittivity and Born charges with their ground state (8 atoms, 5×5×5 k-mesh, further k-points of its own for the field's response): 17 s on 16 vCPUs (AMD EPYC).", "pydefect, finite-size charge corrections, 18 runs: 2 to 3 s each on 4 vCPUs, summing to 38 s.", "Its runs, timed or not, include those on the perfect crystal, and any on an element, but not those behind its hull of competing phases."]}}